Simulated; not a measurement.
{"formula": "CuMgVO4", "space_group": "Cmcm", "property": "orbital make-up of the electronic states", "method": {"name": "r²SCAN, with Löwdin's projections of the states", "program": "our DFT code", "known_error": "In our tests on 61 crystals, our DFT code and VASP agreed within 0.05 eV on a centre and 1 point on a share nine times in ten, but another choice of orbitals often changes a share by 10 to 60% of itself, and typically moves a centre by 0.1 eV, or by 0.3 for an early metal's d and 0.7 for a metal's p."}, "notes": ["Our DFT code projects the states on free atoms' orbitals, made orthogonal by Löwdin's method, and our own script averages over energy, so counts and shares are approximate.", "A shell's centre is the mean energy of the middle 80% of its filled states, over all its element's atoms, and its marks are the means around their 10% and 90% points. Its count includes its share of the bonds, so a formally empty shell has one too.", "What a shell has below the lowest energy that is counted, as in the 2s bands of N, O and F, is left out, so its count can be short.", "Energies are from the valence-band top, and states are counted down to −12 eV. A shell may have gaps between its marks, so its centre is a mean and needn't be a level. Weight in a distant band can pull a mark far out, and the centre too.", "The shares of the highest filled and the lowest empty state are means over any states that are degenerate with them. Those within 0.3 eV can differ, since a flatter band nearby can outweigh that state.", "The rest of the states lies in shells that aren't named, such as most elements' outer s, or in no orbital, as between the atoms. Most metals' empty p shells aren't projected on, so their neighbours' counts and shares take in part of that weight.", "The remaining notes are on the crystal's structure and ground state.", "r²SCAN binds monovalent Cu in oxides too weakly against divalent Cu and the metal, by about 0.1 eV for each Cu atom in our test against measurement. So it makes Cu₂O unstable against CuO and Cu, though the real one is stable.", "r²SCAN puts Cu's and Ag's filled d levels too high, so such a compound's gap is typically 0.8 to 1.5 eV too narrow, and can close."], "values": {"filled_shells": {"Cu 3d": {"electrons_per_atom": 9.7, "centre_eV": -0.93, "lower_mark_eV": -3.5, "upper_mark_eV": -0.3}, "V 3d": {"electrons_per_atom": 3.0, "centre_eV": -5.29, "lower_mark_eV": -6.6, "upper_mark_eV": -1.8}, "O 2p": {"electrons_per_atom": 5.0, "centre_eV": -4.72, "lower_mark_eV": -6.4, "upper_mark_eV": -2.7}}, "shares_within_0.3_eV_of_the_valence_band_top_percent": {"Cu 3d": 76, "O 2p": 18, "V 3d": 2, "the rest": 3}, "shares_within_0.3_eV_of_the_conduction_band_bottom_percent": {"V 3d": 71, "O 2p": 18, "Cu 3d": 3, "the rest": 8}, "shares_of_the_highest_filled_state_percent": {"Cu 3d": 76, "O 2p": 21, "V 3d": 1, "the rest": 3}, "shares_of_the_lowest_empty_state_percent": {"V 3d": 72, "O 2p": 15, "Cu 3d": 4, "the rest": 9}}, "structure": {"cell": {"a": 5.7, "b": 8.625, "c": 6.245}, "sites": [["Cu", "4c", 0, 0.3363, 0.25], ["Mg", "4a", 0, 0, 0], ["V", "4c", 0, 0.6436, 0.25], ["O", "8f", 0, 0.2412, 0.5299], ["O", "8g", 0.2479, 0.0231, 0.25]], "relaxed_in": "r²SCAN", "starting_structure": "a calculated one from the Materials Project"}, "ground_state": {"method": "r²SCAN", "program": "our DFT code", "energy_above_hull_meV_per_atom": 19, "magnetic_order": "none"}, "run_times": {"this_property": ["Our DFT code, r²SCAN single point with density of states (14 atoms, 144 k-points, 1,296-point k-mesh for the density of states): 13 s on 16 vCPUs (AMD EPYC)."]}}